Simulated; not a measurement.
{"material": "amorphous B₃₀Al₂₉Ge₂₉Si₁₂ oxide", "family": "silicate glasses and oxynitrides", "design": {"base": "B", "second": "Si", "second_percent": 12, "third": "Al", "third_percent": 29, "fourth": "Ge", "fourth_percent": 29, "nitrogen": 0}, "nominal_atomic_percent": {"Al": 10.72, "B": 11.09, "Ge": 10.72, "O": 63.03, "Si": 4.44}, "method": "One cell of this glass, which learned potentials quenched from the melt and DFT then relaxed. One cell's values scatter about the glass's. Springs kept the hot anions from pairing. So fast a quench leaves more disorder than a real glass has, and the composition may really crystallise or unmix. VASP then calculated the cells in r²SCAN+rVV10 at one k-point, without spin. A cell counts as relaxed if no force is over 0.15 eV/Å. A learned potential proposes how the ions follow a strain or a field, and directions in which it slides are pinned. That can leave one cell's modulus a fifth too high. The moduli are Voigt's averages, an upper bound. Neighbours are counted within 1.32 times the cation's usual distance to its three nearest anions, and their means are over the cations. The mean bond length averages each kind of bond's median. The formation energy is from the elements' crystals and molecules, whose runs had their own cutoff and k-meshes, with no correction. The electrons' responses are plain r²SCAN's. The spectrum is of independent electrons on a finer mesh, with the empty bands raised by HSE06's shift. Tauc's line is fitted where α is 30,000 to 200,000 per cm, and no gap is given where it ends well below the cells' lowest transitions. The index is at 633 nm, from ε∞ in a finite field, with that spectrum's dispersion.", "check_against_measurements": {"summary": "Against measurements on dense films and bulk glasses of oxides and oxynitrides, this method's mean error, and its root-mean-square error in a change, were: density 1% low and 5% (45 cases); Young's modulus 18% low and 21% (29 cases); index 1% high and 3% (34 cases); dielectric constant κ 3% low and 37% (76 cases); Tauc gap 13% low and 23% (31 cases, and 1 with no value). Over amorphous materials of all sorts, they were 1% high and 2% for 50 bond lengths, and 1% high and 13% for 53 coordination numbers. No formation energy or thermal conductivity was compared.", "properties": {"density": {"bar": "met", "least_change_taken_as_resolved": "12%"}, "Young's modulus": {"bar": "missed, with an error in a change of 21% (23% among films), against a bar of 11% and 64% for predicting no change", "least_change_taken_as_resolved": "26%"}, "refractive index": {"bar": "missed, with an error in a change of 4.1% among films, against a bar of 3.5% and 19% for predicting no change", "least_change_taken_as_resolved": "7%"}, "dielectric constant κ": {"bar": "missed, with an error in a change of 37% (45% among films), against a bar of 15% and 90% for predicting no change", "least_change_taken_as_resolved": "57%"}, "Tauc gap": {"bar": "missed, with an error in a change of 23%, against a bar of 9% and 39% for predicting no change", "least_change_taken_as_resolved": "26%"}, "mean bond length": {"bar": "missed, with an error in a change of 2.7% among films, against a bar of 2% and 22% for predicting no change", "least_change_taken_as_resolved": "4%"}, "mean coordination number": {"bar": "missed, with an error in a change of 13% (15% among films), against a bar of 10% and 69% for predicting no change", "least_change_taken_as_resolved": "17%"}}}, "atoms_in_the_cell": {"Al": 10, "B": 12, "Ge": 10, "O": 63, "Si": 5}, "density_g_per_cm3": 2.873, "youngs_modulus_gpa": 53.97, "mean_coordination": 3.811, "mean_bond_length_angstrom": 1.636, "formation_energy_ev_per_atom": -2.49, "static_dielectric_constant": 5.842, "refractive_index": 1.577, "tauc_gap_ev": 5.164, "bulk_modulus_gpa": 34.259, "shear_modulus_gpa": 21.807, "electronic_dielectric_constant": 2.45, "hse06_gap_between_levels_at_gamma_ev": 5.349, "failures": [], "structure_from_the_learned_potential": {"cubic_cell_side_angstrom": 10.96, "positions_angstrom": {"Al": [[0.08, 0.89, 10.322], [8.113, 7.009, 8.273], [1.854, 7.113, 1.13], [6.501, 6.737, 3.942], [10.611, 8.244, 6.664], [7.977, 0.284, 0.577], [5.213, 9.535, 3.305], [4.031, 7.022, 8.034], [9.833, 1.192, 2.251], [6.804, 1.568, 3.242]], "B": [[8.732, 9.867, 7.963], [3.551, 10.592, 8.388], [2.067, 6.507, 3.464], [5.798, 7.545, 10.171], [5.923, 5.953, 6.539], [1.286, 7.368, 8.469], [2.562, 1.225, 1.017], [4.957, 8.262, 5.815], [10.422, 5.506, 7.321], [1.22, 9.815, 8.701], [3.606, 9.081, 1.324], [7.67, 9.175, 10.039]], "Ge": [[7.677, 0.252, 5.761], [4.696, 1.089, 6.496], [4.263, 4.787, 2.468], [4.899, 0.168, 10.689], [8.238, 5.163, 5.657], [7.369, 7.796, 1.432], [4.028, 3.965, 7.625], [2.275, 4.267, 4.976], [4.203, 1.742, 3.31], [10.147, 6.94, 2.513]], "O": [[2.524, 9.982, 9.044], [4.68, 7.232, 9.596], [1.298, 1.076, 0.604], [6.11, 7.116, 0.459], [1.123, 7.333, 2.889], [3.628, 1.282, 0.13], [3.916, 1.547, 5.01], [9.695, 0.639, 0.499], [2.984, 6.158, 2.475], [0.105, 4.532, 7.987], [6.542, 8.279, 2.92], [10.892, 7.023, 0.824], [10.375, 4.767, 10.459], [8.215, 9.961, 4.647], [2.276, 5.935, 10.902], [0.291, 7.065, 9.32], [6.556, 4.813, 5.934], [2.562, 8.605, 0.634], [3.472, 3.78, 3.737], [10.37, 0.044, 3.398], [2.358, 6.693, 8.197], [1.746, 3.596, 10.013], [8.136, 6.51, 4.568], [8.965, 5.561, 7.322], [5.545, 6.997, 5.418], [6.639, 6.651, 7.511], [0.98, 8.684, 7.829], [0.805, 3.488, 4.546], [2.794, 1.341, 2.385], [5.556, 2.769, 2.803], [8.793, 10.913, 7.128], [10.022, 2.835, 2.699], [4.762, 10.723, 9.001], [9.02, 8.521, 7.576], [7.812, 9.33, 0.474], [6.808, 8.311, 9.46], [10.469, 5.382, 3.208], [5.123, 9.28, 4.986], [5.026, 2.571, 7.421], [9.583, 8.543, 2.926], [2.115, 6.014, 4.723], [2.602, 3.8, 6.614], [4.746, 9.686, 0.72], [0.209, 10.505, 9.184], [10.683, 9.145, 5.259], [6.508, 0.763, 10.825], [8.016, 0.959, 2.188], [3.728, 8.947, 2.662], [3.342, 0.226, 7.189], [10.598, 2.292, 9.404], [8.386, 10.046, 9.298], [9.279, 3.926, 5.074], [8.515, 6.56, 1.741], [5.481, 0.316, 3.128], [4.311, 8.336, 6.972], [3.847, 4.087, 0.919], [10.952, 6.537, 6.639], [5.7, 5.595, 2.91], [4.606, 5.567, 7.072], [4.004, 4.423, 9.301], [7.508, 1.696, 4.83], [6.16, 0.151, 6.622], [8.807, 6.813, 9.876]], "Si": [[0.223, 3.757, 9.454], [9.759, 9.701, 4.08], [10.266, 6.367, 10.389], [10.359, 3.893, 3.832], [2.957, 4.548, 10.555]]}}, "structure_relaxed_by_dft": {"cubic_cell_side_angstrom": 10.954, "positions_angstrom": {"Al": [[0.073, 0.882, 10.314], [8.096, 7.016, 8.278], [1.862, 7.103, 1.135], [6.495, 6.749, 3.949], [10.594, 8.23, 6.641], [7.971, 0.289, 0.575], [5.22, 9.547, 3.311], [4.03, 7.026, 8.043], [9.822, 1.197, 2.236], [6.793, 1.586, 3.23]], "B": [[8.734, 9.865, 7.952], [3.552, 10.554, 8.382], [2.069, 6.502, 3.476], [5.79, 7.537, 10.176], [5.913, 5.962, 6.535], [1.28, 7.357, 8.447], [2.557, 1.222, 1.008], [4.963, 8.292, 5.833], [10.407, 5.495, 7.312], [1.211, 9.797, 8.685], [3.614, 9.067, 1.334], [7.664, 9.17, 10.035]], "Ge": [[7.677, 0.262, 5.752], [4.697, 1.082, 6.5], [4.273, 4.776, 2.469], [4.9, 0.159, 10.681], [8.228, 5.161, 5.652], [7.383, 7.792, 1.443], [4.035, 3.965, 7.628], [2.269, 4.258, 4.987], [4.191, 1.761, 3.312], [10.158, 6.94, 2.516]], "O": [[2.519, 9.941, 9.025], [4.665, 7.222, 9.612], [1.294, 1.077, 0.591], [6.116, 7.114, 0.472], [1.12, 7.328, 2.897], [3.627, 1.272, 0.12], [3.919, 1.545, 5.012], [9.688, 0.63, 0.495], [2.986, 6.146, 2.483], [0.093, 4.518, 7.979], [6.541, 8.283, 2.927], [10.899, 7.018, 0.824], [10.378, 4.765, 10.455], [8.203, 9.962, 4.628], [2.273, 5.927, 10.9], [0.297, 7.055, 9.313], [6.541, 4.815, 5.918], [2.564, 8.602, 0.642], [3.457, 3.766, 3.735], [10.361, 0.052, 3.384], [2.358, 6.692, 8.173], [1.749, 3.589, 9.993], [8.134, 6.521, 4.568], [8.952, 5.567, 7.315], [5.543, 7.017, 5.425], [6.626, 6.642, 7.523], [0.958, 8.671, 7.807], [0.801, 3.478, 4.551], [2.79, 1.349, 2.379], [5.548, 2.796, 2.797], [8.802, 10.911, 7.114], [10.018, 2.837, 2.686], [4.765, 10.684, 8.998], [9.012, 8.513, 7.564], [7.809, 9.331, 0.477], [6.8, 8.303, 9.458], [10.478, 5.382, 3.219], [5.123, 9.306, 4.993], [5.031, 2.565, 7.426], [9.563, 8.548, 2.9], [2.115, 6.007, 4.739], [2.601, 3.784, 6.624], [4.762, 9.676, 0.731], [0.205, 10.496, 9.172], [10.666, 9.123, 5.232], [6.507, 0.757, 10.805], [8.008, 0.974, 2.181], [3.74, 8.937, 2.674], [3.338, 0.22, 7.191], [10.585, 2.285, 9.401], [8.379, 10.036, 9.286], [9.268, 3.923, 5.065], [8.526, 6.545, 1.746], [5.475, 0.335, 3.12], [4.33, 8.353, 7.001], [3.841, 4.073, 0.921], [10.949, 6.526, 6.634], [5.701, 5.604, 2.919], [4.587, 5.573, 7.065], [4.015, 4.416, 9.304], [7.497, 1.708, 4.821], [6.171, 0.151, 6.632], [8.81, 6.822, 9.872]], "Si": [[0.222, 3.75, 9.444], [9.746, 9.701, 4.06], [10.267, 6.368, 10.387], [10.354, 3.888, 3.827], [2.957, 4.542, 10.55]]}}, "run_times": ["melt and quench on the learned potential PET-MAD-S 1.6 (with VASP's single points, to correct its pressure), 6 runs (100 to 103 atoms): 8,119 to 11,286 s each on 4 vCPUs (AMD EPYC).", "r²SCAN+rVV10 relaxation in VASP, 6 runs (100 to 103 atoms): 524 to 923 s each on 16 vCPUs (AMD EPYC, Intel Xeon).", "r²SCAN response to a field in VASP, 4 runs (100 to 103 atoms): 1,074 to 2,889 s each on 16 vCPUs (AMD EPYC, Intel Xeon).", "r²SCAN+rVV10 force constants in VASP, 4 runs (100 to 103 atoms): 1,024 to 1,352 s each on 16 vCPUs (AMD EPYC, Intel Xeon).", "r²SCAN+rVV10 elastic constants in VASP, 6 runs (100 to 103 atoms): 1,302 to 2,951 s each on 16 vCPUs (AMD EPYC).", "HSE06 levels in VASP, 4 runs (100 to 103 atoms): 152 to 258 s each on 16 vCPUs (AMD EPYC).", "r²SCAN optical spectrum in VASP, 4 runs (100 to 103 atoms): 487 to 946 s each on 16 vCPUs (AMD EPYC)."]}